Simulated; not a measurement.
{"formula": "BiB3O6", "space_group": "C2", "property": "relaxed structure and ground state", "method": {"name": "revPBE", "program": "dft", "in_general": "The crystal is relaxed with density functional theory in a plane-wave PAW code, using revPBE, a GGA functional, with spin. DFT starts from a learned potential's guess (PET-MAD or PET-OMat) where that lies near the starting structure, and from the starting structure too where the guess goes far. A few collinear magnetic orders are tried wherever a moment survives, and the relaxation keeps the starting symmetry unless such an order lowers it. All this is at 0 K, for perfectly ordered crystals, without zero-point energy, spin–orbit coupling, a Hubbard U or long-range dispersion forces.", "caveats": ["Spin–orbit coupling, which is left out, may narrow this gap. In our tests on 266 insulators with bismuth, pooled over methods from PBE and r²SCAN to hybrids and G₀W₀, it took 0.45 eV off the gap in the median, and up to 1.7."]}, "structure": {"cell": {"a": 6.851, "b": 5.765, "c": 6.8, "beta": 103.99}, "sites": [["Bi", "2a", 0, 0, 0], ["B", "2b", 0, 0.7951, 0.5], ["B", "4c", 0.2526, 0.618, 0.3065], ["O", "4c", 0.0938, 0.949, 0.6786], ["O", "4c", 0.1571, 0.6469, 0.4564], ["O", "4c", 0.2183, 0.7335, 0.1221]], "relaxed_in": "revPBE", "starting_structure": "a measured one from the Crystallography Open Database", "before_relaxation": {"space_group": "C2", "cell": {"a": 7.116, "b": 4.993, "c": 6.508, "beta": 105.62}, "sites": [["Bi", "2a", 0, 0, 0], ["B", "2b", 0, 0.709, 0.5], ["B", "4c", 0.248, 0.556, 0.306], ["O", "4c", 0.092, 0.885, 0.684], ["O", "4c", 0.146, 0.541, 0.451], ["O", "4c", 0.208, 0.706, 0.124]]}}, "values": {"volume_Å3_per_atom": 13.03, "density_g_per_cm3": 4.3, "formation_energy_eV_per_atom": -2.024, "band_gap_eV": 4.05, "least_direct_gap_eV": 4.21, "magnetic_order": "none"}, "measured": ["Measured at an unlisted temperature: a = 7.116 Å, b = 4.993 Å, c = 6.508 Å and β = 105.62° (Acta Crystallographica C 40, 343, 1984; COD 2018871). The relaxed volume is 17.0% larger. In the measured cell, the relaxed fractional coordinates put every atom within 0.31 Å of its measured place."], "notes_on_the_results": {"notes": ["Relaxed BiB₃O₆: space group C2, 10 atoms in the primitive cell, 13.03 Å³ per atom, 4.30 g/cm³", "Neighbours: Bi has 6 O (2 at 2.16, 2 at 2.44 and 2 at 2.65 Å, the nearest two 90° apart). B1 has 4 O (2 at 1.46 and 2 at 1.52 Å). B2 has 3 O (1 at 1.35, 1 at 1.39 and 1 at 1.42 Å). O1 has 2 B at 1.42 and 1.52 Å (128° apart) and 1 Bi at 2.44 Å. O2 has 2 B at 1.35 and 1.46 Å (138° apart). O3 has 1 B at 1.39 Å and 2 Bi at 2.16 and 2.65 Å.", "Formation energy: −2.024 eV per atom, from rhombohedral Bi (space group R-3m), α-rhombohedral B (space group R-3m) and O₂ molecules.", "Magnetism: no moments survive from a start with parallel spins.", "Band gap (revPBE): 4.05 eV, indirect, from the zone-boundary point k = (1, 0, 0) to the zone-boundary point k = (0, 0, 0.5). The least direct gap is 4.21 eV, at a point near k = (0.96, 0, −0.18). Spin–orbit coupling, which is left out, may narrow this gap. In our tests on 266 insulators with bismuth, pooled over methods from PBE and r²SCAN to hybrids and G₀W₀, it took 0.45 eV off the gap in the median, and up to 1.7. Here k is in the reciprocal axes of the conventional cell."]}, "run_times": {"this_calculation": ["revPBE single point, 2 runs (10 atoms): 9 s (324 k-points) and 11 s (96 k-points, spin-polarised) on 4 vCPUs (AMD EPYC).", "revPBE relaxation, 2 runs (10 atoms): 6 s (75 k-points, 2 steps) and 64 s (96 k-points, 17 steps) on 4 vCPUs (AMD EPYC).", "revPBE single point with band energies, 3 runs (10 atoms, 75 k-points): from 5 s (bands at 42 k-points) to 10 s (bands at 150 k-points) on 4 vCPUs, summing to 22 s.", "Together these used 7.5 vCPU-minutes."]}}